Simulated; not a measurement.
{"formula": "SrLa2InN", "space_group": "P4/mmm", "property": "plasma frequency and Fermi velocity", "method": {"name": "r²SCAN+rVV10", "program": "The DFT code and BoltzTraP2 26.3.1", "known_error": "In our tests on 28 metals, its plasma frequencies missed the measured ones by 13% in the median and were mostly too high, most of all in the magnets Fe and FeSn, at 1.7 and 2.6 times the measured."}, "notes": ["BoltzTraP2 interpolated the bands from 360 irreducible k-points. The sums over the Fermi surface are at 300 K, without spin–orbit coupling. The plasma frequency is Drude's, unscreened. All electrons are taken to have one mean free path λ, which isn't calculated. Correlations that make electrons heavier are left out."], "structure": {"cell": {"a": 5.116, "c": 5.222}, "sites": [["Sr", "1a", 0, 0, 0], ["La", "2e", 0, 0.5, 0.5], ["In", "1c", 0.5, 0.5, 0], ["N", "1b", 0, 0, 0.5]], "relaxed_in": "r²SCAN+rVV10", "starting_structure": "a calculated one from the Alexandria database"}, "values": {"plasma_frequency_eV": 2.01, "rms_fermi_velocity_1e5_m_per_s": 2.99, "resistivity_times_mean_free_path_1e-16_ohm_m2": 38.1, "lowest_plasma_frequency_eV": 2.01, "highest_plasma_frequency_eV": 2.03, "resistivity_times_mean_free_path_along_best_axis_1e-16_ohm_m2": 36.7, "resistivity_times_mean_free_path_along_worst_axis_1e-16_ohm_m2": 38.8}, "ground_state": {"method": "r²SCAN+rVV10", "program": "dft", "energy_above_hull_meV_per_atom": 23, "magnetic_order": "none"}, "notes_on_the_results": {"notes": ["The plasma frequency is 2.01 eV in the ab plane and 2.03 along c, with a root mean square of 2.01. On their own k-mesh, these sums have 0.47 states per eV and atom at the Fermi level.", "The resistivity times λ is 38.8 × 10⁻¹⁶ Ω m² in the ab plane and 36.7 along c, with a harmonic mean of 38.1."]}, "run_times": {"this_property": ["r²SCAN+rVV10 single point with band energies, 2 runs (5 atoms, 320 k-points): 10 s (bands at 70 k-points) and 12 s (bands at 150 k-points) on 4 vCPUs (AMD EPYC).", "r²SCAN+rVV10 single point with band energies, 3 runs (5 atoms, 320 k-points): from 7 s (bands at 360 k-points) to 8 s (bands at 320 k-points) on 16 vCPUs (AMD EPYC), summing to 23 s.", "BoltzTraP2, band interpolation and Boltzmann transport, 3 runs (5 atoms, 5 bands): from 3 s (70 irreducible k-points) to 3 s (360 irreducible k-points) on 4 vCPUs (Intel Xeon), summing to 9 s.", "Together these used 8.2 vCPU-minutes."]}}